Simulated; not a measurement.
{"material": "amorphous Al₅₀Si₃₉Mg₁₁ oxide", "nominal_atomic_percent": {"Al": 18.94, "Mg": 4.17, "O": 62.12, "Si": 14.77}, "how_its_cells_were_made": "The learned potential PET-MAD-S 1.6 cooled 6 melts of about 100 atoms (starting temperature 3500 to 4300 K) at 78 to 94 K/ps, with its pressure corrected to DFT's, to 45% of their starting temperature, and then to 300 K in a few ps. VASP, in r²SCAN+rVV10 without spin, then relaxed each glass's atoms and volume at 0 K. Springs kept the hot anions from pairing. So fast a quench leaves more disorder than a real glass has, and the composition may really crystallise or unmix.", "cell": "Number 2 of 6. One cell's values scatter about the glass's.", "atoms_in_the_cell": {"Al": 18, "Mg": 4, "O": 61, "Si": 15}, "structure": {"method": "A learned potential's quench, last relaxed in r²SCAN+rVV10 by our DFT code.", "cubic_cell_side_angstrom": 10.369, "positions_angstrom": {"Al": [[6.81, 8.47, 9.12], [3.82, 9.13, 8.05], [7.43, 2.9, 8.16], [7.68, 4.73, 1.25], [8.6, 9.14, 1.45], [1.63, 2.88, 8.9], [3.55, 3.7, 3.48], [8.97, 0.23, 8.45], [2.53, 3.47, 6.38], [7.91, 8.58, 6.34], [1.98, 10.07, 3.8], [10.04, 6.12, 1.75], [7.14, 2.15, 4.81], [4.32, 6.93, 3.29], [8.36, 5.16, 4.37], [6.83, 7.72, 3.87], [1.65, 7.05, 4.25], [9.49, 8.28, 3.78]], "Mg": [[9.92, 1.85, 0.15], [10.22, 1.43, 3.05], [5.72, 10.09, 3.72], [9.67, 2.87, 6.39]], "O": [[9.8, 4.23, 4.95], [1.72, 8.35, 0.12], [4.02, 5.16, 2.48], [3.25, 1.95, 5.98], [8.47, 6.96, 4.39], [5.18, 9.28, 9.39], [1.02, 2.99, 7.25], [0.78, 6.92, 5.83], [9.81, 0.81, 7.02], [3.79, 0.28, 0.93], [8.83, 7.08, 7.1], [1.16, 5.94, 0.8], [3.33, 2.43, 2.34], [7.85, 8.65, 0.04], [2.71, 7.42, 2.48], [5.39, 8.29, 2.93], [6.43, 0.55, 0.73], [9.0, 5.53, 0.23], [2.45, 10.0, 8.68], [8.43, 4.65, 8.28], [0.71, 5.79, 3.35], [5.11, 5.75, 6.41], [7.72, 2.99, 1.05], [0.32, 5.87, 8.37], [7.03, 3.9, 4.29], [6.69, 6.87, 8.39], [6.18, 5.52, 0.97], [0.45, 8.43, 8.06], [6.79, 1.45, 3.08], [3.48, 7.54, 7.52], [3.63, 10.27, 4.34], [7.74, 9.44, 7.88], [0.23, 3.22, 2.58], [7.71, 2.59, 6.51], [3.33, 6.89, 4.85], [7.93, 9.08, 3.09], [9.75, 7.87, 1.98], [0.12, 3.56, 9.64], [2.6, 5.17, 6.68], [1.79, 1.93, 0.07], [8.89, 1.42, 4.63], [0.93, 8.63, 3.91], [9.29, 9.23, 5.4], [3.73, 6.47, 0.28], [4.88, 1.53, 9.28], [2.03, 3.81, 4.46], [8.91, 0.7, 1.56], [5.9, 6.15, 4.0], [8.66, 5.24, 2.59], [0.83, 0.68, 4.73], [5.72, 1.16, 5.19], [5.96, 3.71, 8.49], [10.29, 10.3, 9.64], [1.54, 0.5, 2.26], [4.34, 3.82, 0.2], [8.37, 1.74, 9.1], [4.62, 3.91, 4.81], [6.54, 8.62, 5.35], [3.24, 3.31, 8.34], [7.36, 5.32, 6.06], [4.48, 10.09, 6.85]], "Si": [[5.84, 4.93, 5.14], [4.6, 5.24, 0.92], [5.04, 0.31, 10.3], [0.59, 4.2, 3.79], [9.82, 0.38, 5.49], [7.64, 5.95, 7.51], [2.62, 1.37, 1.37], [7.4, 1.51, 1.62], [1.17, 9.27, 9.27], [9.78, 4.95, 9.3], [4.22, 0.75, 5.68], [0.17, 7.06, 7.27], [3.63, 6.35, 6.46], [2.31, 7.05, 0.92], [4.62, 3.13, 9.14]]}}, "density": {"method": "The volume that VASP's r²SCAN+rVV10 gave after the learned potential's quench.", "known_error": "It was 4% from the measured density (root mean square) in 45 oxide glasses and dense films.", "g_per_cm3": 2.95}, "thermal_conductivity": {"method": "Calculated by the harmonic theory of Allen and Feldman, in r²SCAN+rVV10 without spin, by our plane-wave PAW DFT code. That relaxed the cell's atoms again at its volume, to 0.003 eV/Å, and found its force constants by perturbation theory, at 500 eV and Γ. They were interpolated to 4×4×4 wavevectors, with the long-ranged forces of the Born charges. A mode's diffusivity sums its couplings to the others by the heat flux, and we gave that sum's delta function a Gaussian's standard deviation of 1.5 meV, which is four spacings of the lower half of the modes. The modes have Bose–Einstein statistics, and the structure is frozen at every temperature. Anharmonicity, the long free paths of sound waves, any electrons' heat and a film's interfaces are left out.", "known_error": "It usually reads low, and it failed its check on films. For about 55 bulk oxide glasses at room temperature, it gave a median 0.8 of the measured value, and 0.65 to 1.1 for eight in ten. About a quarter of those were measured as diffusivities, which we multiplied by our own heat capacities. For 19 oxide and nitride films the median was 0.8 too, but that range was 0.5 to 1.6, and it predicted the changes between one laboratory's films no better than assuming none. In–Zn and In–Ga–Zn oxides read 0.45 to 0.75, and no oxide of Hf or Zr could be checked. Other temperatures are nearly unchecked, and the cold values can be much lower still, as Si₃N₄'s was at 100 K.", "at_300_k_w_per_m_k": 1.27, "along_x_y_and_z_at_300_k_w_per_m_k": [1.41, 1.16, 1.25], "by_temperature_w_per_m_k": {"100 K": 0.537, "150 K": 0.814, "200 K": 1.02, "250 K": 1.17, "300 K": 1.27, "400 K": 1.42, "500 K": 1.5, "600 K": 1.55}}, "dielectric_response": {"method": "Perturbation theory in r²SCAN+rVV10 by our DFT code, on a shifted 2×2×2 mesh, with the ions' part from the harmonic modes at Γ. One soft mode can dominate that part in a cell.", "known_error": "These weren't themselves checked against measurements. In 356 oxide cells both constants were a median 2% above those of a method in VASP, whose static constant erred by about 25% against measured oxides. That one was 1.6 to 1.8 times too high for five of nine films with much La or Zr, and only 0.4 to 0.6 of the four highest measured constants, those of Nb₂O₅, SrTa₂O₆, LaLuO₃ and a bismuth borate.", "electronic_dielectric_constant": 2.66, "static_dielectric_constant": 7.53, "mean_born_charges_e": {"Al": 2.78, "Mg": 2.08, "O": -1.76, "Si": 3.25}}, "run_times": ["r²SCAN+rVV10 relaxation, perturbation theory with a field and Allen–Feldman sums in our DFT code (98 atoms): 392 s on 16 vCPUs (AMD EPYC)."]}